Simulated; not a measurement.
{"formula": "Cr3C2", "space_group": "Pnma", "property": "relaxed structure and ground state", "method": {"name": "HSEsol", "program": "dft", "in_general": "The crystal is relaxed with density functional theory in a plane-wave PAW code, using HSEsol, a hybrid of PBEsol with a quarter of exact exchange at short range, with spin. DFT starts from a learned potential's guess (PET-MAD or PET-OMat) where that lies near the starting structure, and from the starting structure too where the guess goes far. A few collinear magnetic orders are tried wherever a moment survives, and the relaxation keeps the starting symmetry unless such an order lowers it. All this is at 0 K, for perfectly ordered crystals, without zero-point energy, spin–orbit coupling, a Hubbard U or long-range dispersion forces. Here r²SCAN relaxes each crystal first and searches its magnetic orders. HSEsol then relaxes it again on a coarser k-mesh, and its energy is corrected to the usual mesh by the change that r²SCAN shows between the two. In HSE06, where we tested it, that leaves an error of about 2 meV per atom in an insulator, and up to 20 in a metal. Where both functionals give a crystal no moments and a gap of over 0.15 eV, and r²SCAN shows that the coarser mesh displaces its structure, that is corrected in the same way.", "caveats": ["In a magnetic alloy or element, HSEsol has several states of the d orbitals, and one of lower symmetry may lie below this one. In our tests in HSE06 one did in four of eight such metals, by 0.04 to 0.21 eV per atom.", "HSEsol keeps HSE06's screening length, which HSE06's authors chose partly by its agreement with 13 solids' measured band gaps."]}, "notes": ["In a magnetic alloy or element, HSEsol has several states of the d orbitals, and one of lower symmetry may lie below this one. In our tests in HSE06 one did in four of eight such metals, by 0.04 to 0.21 eV per atom.", "HSEsol began from r²SCAN's result, and ran on a coarser k-mesh. Its energy is corrected to the usual mesh by the change that r²SCAN shows between the two, which in a metal leaves it uncertain by 5 to 20 meV per atom."], "structure": {"cell": {"a": 5.573, "b": 2.758, "c": 11.573}, "sites": [["Cr", "4c", 0.0361, 0.25, 0.097], ["Cr", "4c", 0.1687, 0.25, 0.7277], ["Cr", "4c", 0.3646, 0.25, 0.9288], ["C", "4c", 0.1049, 0.25, 0.2951], ["C", "4c", 0.2242, 0.25, 0.5467]], "relaxed_in": "HSEsol", "starting_structure": "a measured one from the Crystallography Open Database", "before_relaxation": {"space_group": "Pnma", "cell": {"a": 5.533, "b": 2.829, "c": 11.472}, "sites": [["Cr", "4c", 0.0163, 0.25, 0.0983], ["Cr", "4c", 0.1808, 0.25, 0.7265], ["Cr", "4c", 0.3691, 0.25, 0.9313], ["C", "4c", 0.0993, 0.25, 0.2939], ["C", "4c", 0.2404, 0.25, 0.5469]]}}, "values": {"volume_Å3_per_atom": 8.89, "density_g_per_cm3": 6.72, "formation_energy_eV_per_atom": 0.185, "band_gap_eV": 0.0, "magnetic_order": "antiferromagnetic", "net_spin_moment_μB_per_formula_unit": 0.0, "largest_atomic_spin_moment_μB": 2.21}, "measured": ["Measured at an unlisted temperature: a = 5.533 Å, b = 2.829 Å and c = 11.472 Å (Acta Chemica Scandinavica, 1969; COD 9009906). The relaxed volume is 0.9% smaller. In the measured cell, the relaxed fractional coordinates put every atom within 0.12 Å of its measured place."], "notes_on_the_results": {"notes": ["Relaxed Cr₃C₂: space group Pnma, 20 atoms in the primitive cell, 8.89 Å³ per atom, 6.72 g/cm³", "Neighbours: Cr1 has 4 C (2 at 2.01, 1 at 2.32 and 1 at 2.41 Å, the nearest two 87° apart) and 11 Cr at 2.63 to 2.76 Å [1 more C at 2.71 Å]. Cr2 has 5 C (2 at 2.02, 2 at 2.07 and 1 at 2.12 Å) and 10 Cr at 2.48 to 2.83 Å. Cr3 has 5 C (2 at 2.00, 1 at 2.02 and 2 at 2.08 Å) and 9 Cr at 2.48 to 2.76 Å. C1 has 7 Cr at 2.02 to 2.32 Å. C2 has 7 Cr (6 at 2.00 to 2.12 and 1 at 2.41 Å).", "Formation energy: 0.185 eV per atom, from antiferromagnetic bcc Cr (space group Im-3m) and graphite (space group P6_3/mmc).", "Magnetism: antiferromagnetic, with no net moment. Spins are parallel out to 2.57 Å, and opposed in all of the Cr3–Cr3 pairs at 2.63 Å and in all of the Cr1–Cr2 pairs at 2.63 Å. The spins form alternating (010) layers, 1.4 Å apart. The moments within atomic spheres, whose radii are about 0.4 of each atom's shortest bond and so grow with it, are Cr1 ±2.21, Cr2 ±1.20, Cr3 ±1.33, C1 ±0.17, C2 ±0.14 μB. This order is the lowest that a search in r²SCAN found from 76 collinear starts. In r²SCAN itself, the best order with opposed spins lies 50 meV per Cr below parallel spins.", "r²SCAN had relaxed the crystal to 8.91 Å³ per atom.", "Band gap (HSEsol): none, so it is a metal."]}, "run_times": {"this_calculation": ["r²SCAN single point (20 atoms, 48 k-points, spin-polarised): 2.2 min on 4 vCPUs (Intel Xeon).", "r²SCAN single point, 55 runs (spin-polarised, light settings): from 26 s (20 atoms, 180 k-points) to 11 min (20 atoms, 200 k-points) on 16 vCPUs, summing to 2.5 h.", "r²SCAN relaxation, 4 runs (20 atoms): from 19 s (252 k-points, 7 steps) to 1.9 min (252 k-points, spin-polarised, 9 steps) on 16 vCPUs, summing to 3.6 min.", "r²SCAN single point, 3 runs (20 atoms): from 22 s (200 k-points, light settings) to 31 s (135 k-points, spin-polarised) on 4 vCPUs, summing to 82 s.", "r²SCAN single point, 27 runs: from 8 s (20 atoms, 180 k-points, spin-polarised, light settings) to 65 s (20 atoms, 200 k-points, spin-polarised, light settings) on 16 vCPUs, summing to 13 min.", "r²SCAN relaxation, with its SCF unconverged (20 atoms, 200 k-points, spin-polarised, 2 steps): 5.1 min on 16 vCPUs (AMD EPYC).", "r²SCAN relaxation (20 atoms, 200 k-points, spin-polarised, 12 steps): 23 min on 16 vCPUs (AMD EPYC).", "HSEsol single point, 4 runs (20 atoms, 135 k-points, spin-polarised): 4.5 to 15 min each on 32 vCPUs, summing to 40 min.", "HSEsol single point (20 atoms, 135 k-points): 2.0 min on 16 vCPUs (AMD EPYC).", "HSEsol relaxation, 2 runs (20 atoms, 135 k-points, spin-polarised): 33 min (8 steps) and 43 min (7 steps) on 32 vCPUs (Intel Xeon).", "Together these used 115 vCPU-hours."]}}